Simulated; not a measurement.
{"formula": "Cd2P2O7", "space_group": "P-1", "property": "surface energy and band edges", "of": {"face": "(0 1 1)", "termination": "half a plane of O, with Cd at 0.39 Å beneath it as cut"}, "method": {"name": "r²SCAN on a slab, with HSE06 for the band edges that are marked so", "program": "dft", "known_error": "In our tests on ten faces, ionisation energies were on average 0.4 eV off in HSE06 and 0.8 in r²SCAN, and up to 1.1 and 1.7 too low (MgO), and seven faces' affinities 0.3 and 0.4 eV off on average, and up to 0.9 and 1.2; the surface energy is untested."}, "notes": ["The band edges are the crystal's own, and leave out the face's states in the gap.", "The cut leaves half of one plane on each side, and a face that ends in a whole plane can have very different values.", "The cut breaks 13.7 Cd–O (2.27 to 2.64 Å) bonds per nm², for the two new faces together.", "The slab is bare and stoichiometric. A learned potential (PET-OMat) chose its cut and starting positions, from which r²SCAN relaxed it, with its middle held. A reconstruction may have been missed.", "The remaining notes are on the crystal's structure and ground state.", "The gap in r²SCAN is typically 20 to 30% too narrow, by our tests."], "values": {"surface_energy_J_per_m2": 0.45, "ionisation_energy_eV": 7.73, "electron_affinity_eV": 4.16, "ionisation_energy_hse06_eV": 8.55, "electron_affinity_hse06_eV": 3.8, "gap_at_face_eV": 3.34, "filled_surface_states_above_valence_top_eV": 0.23, "tensile_surface_stress_averaged_over_directions_N_per_m": 1.4, "outer_atoms_move_out_from_slab_middle_A": {"O": {"least": -0.12, "greatest": 0.12}}}, "structure": {"cell": {"a": 6.623, "b": 6.655, "c": 6.799, "alpha": 84.23, "beta": 64.85, "gamma": 82.2}, "sites": [["Cd", "2i", 0.1182, 0.1616, 0.2511], ["Cd", "2i", 0.2746, 0.3606, 0.6613], ["P", "2i", 0.2369, 0.6598, 0.2451], ["P", "2i", 0.3616, 0.8649, 0.8096], ["O", "2i", 0.0712, 0.8355, 0.3643], ["O", "2i", 0.1008, 0.5059, 0.2157], ["O", "2i", 0.2108, 0.7432, 0.7653], ["O", "2i", 0.2578, 0.0797, 0.8855], ["O", "2i", 0.3925, 0.568, 0.3492], ["O", "2i", 0.4006, 0.1377, 0.3676], ["O", "2i", 0.4035, 0.7476, 0.0137]], "relaxed_in": "r²SCAN", "starting_structure": "a calculated one from the Materials Project", "slab": {"atoms": 110, "thickness_A": 23.0, "surface_cell": {"a": 6.62, "b": 9.02, "gamma": 102.7}}}, "ground_state": {"method": "r²SCAN", "program": "dft", "energy_above_hull_meV_per_atom": 0, "magnetic_order": "none"}, "run_times": {"this_property": ["The learned potential PET-OMat, first guess at the structure, which DFT may not use (22 atoms): 14 s on 4 vCPUs (Intel Xeon).", "The learned potential PET-OMat, screening and relaxations of candidate slabs, 3 runs (at most 128 atoms): from 2.8 min (1 face) to 8.7 min (16 faces) on 16 vCPUs, summing to 14 min.", "r²SCAN relaxation in a fixed cell, 4 runs (9 k-points, cell with vacuum): from 24 s (44 atoms, 7 steps) to 37 s (66 atoms, 6 steps) on 16 vCPUs (AMD EPYC), summing to 2.1 min.", "r²SCAN single point, 5 runs (cell with vacuum): from 16 s (66 atoms, 4 k-points) to 40 s (66 atoms, 16 k-points) on 16 vCPUs (AMD EPYC), summing to 1.9 min.", "r²SCAN single point, 2 runs (44 atoms, 4 k-points, cell with vacuum): 27 to 28 s each on 4 vCPUs (AMD EPYC).", "r²SCAN single point, 4 runs: from 6 s (22 atoms, 72 k-points) to 46 s (110 atoms, 12 k-points, cell with vacuum) on 16 vCPUs (AMD EPYC), summing to 88 s.", "r²SCAN single point (22 atoms, 48 k-points): 20 s on 4 vCPUs (Intel Xeon Platinum 8488C).", "r²SCAN single point with band energies, 3 runs (cell with vacuum): from 46 s (66 atoms, 12 k-points, bands at 20 k-points) to 99 s (110 atoms, 12 k-points, bands at 17 k-points) on 16 vCPUs (AMD EPYC), summing to 3.2 min.", "r²SCAN single point with band energies (22 atoms, 3×3×3 k-mesh, bands at 1 k-point): 11 s on 4 vCPUs (AMD EPYC).", "HSE06 single point with band energies (22 atoms, 3×3×3 k-mesh, bands at 1 k-point): 15 s on 16 vCPUs (AMD EPYC).", "HSE06 single point, 3 runs (4 k-points, cell with vacuum): from 25 s (44 atoms) to 76 s (66 atoms) on 16 vCPUs (AMD EPYC), summing to 2.3 min.", "r²SCAN relaxation in a fixed cell (66 atoms, 6 k-points, cell with vacuum, 7 steps): 58 s on 4 vCPUs (AMD EPYC 9R45).", "r²SCAN relaxation in a fixed cell (110 atoms, 6 k-points, cell with vacuum, 9 steps): 58 s on 16 vCPUs (AMD EPYC).", "r²SCAN single point with band energies (22 atoms, 36 k-points, bands at 1 k-point): 14 s on 4 vCPUs (Intel Xeon Platinum 8488C).", "Together these used 7.3 vCPU-hours.", "These runs were for 3 cuts of its faces together."]}}